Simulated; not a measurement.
{"formula": "Cs4Sm3TmSe8", "space_group": "R-3m", "property": "relaxed structure and formation energy", "method": {"name": "r²SCAN+rVV10", "program": "our DFT code"}, "notes": ["A learned potential took the relaxation's first steps, and DFT finished it. No distortion of lower symmetry was looked for, except any that an order of spins or orbitals brings, so the crystal may be unstable against one.", "The hull is built from a list of measured and predicted phases of these elements, in the same method. Most of those were relaxed by a learned potential and then loosely by DFT, which in a few left the potential's cell as it was.", "A label such as Cs1 counts that element's sites, in the structure's order.", "The formation energy is relative to bcc Cs, rhombohedral Sm, hcp Tm (taken without spin, though weak 5d moments would lower that metal by about 25 meV per atom in r²SCAN with 4f frozen) and trigonal Se.", "Our list of phases has no other structure of this formula, so none was compared.", "Sm and Tm are calculated as trivalent, with their 4f electrons held in the core, so those moments and levels are left out. Their PAW files are pslibrary's, regenerated with an added f projector that was set by agreement with VASP.", "Holding 4f in the core leaves false steps in formation energy from one lanthanide to the next. The energy above the hull mostly cancels these steps. A frozen 4f shell overstates the lanthanides' contraction. In our r²SCAN tests against measured cells, insulators' volumes were typically 2% too large with Pr or Nd and 1 to 2% too small with Dy to Tm, against 0.5% too large with Y, La or Lu. Sm's empty 4f level may really lie below the conduction band, and narrow the gap. Tm's empty 4f level may really lie below the conduction band, and narrow the gap.", "The gap in r²SCAN+rVV10 is usually too narrow, unless a real 4f level lies inside it."], "caution": "Some of these results are doubtful; see the notes after them.", "structure": {"cell": {"a": 8.512, "c": 24.968}, "sites": [["Cs", "3a", 0, 0, 0], ["Cs", "9e", 0.5, 0, 0], ["Sm", "9d", 0.5, 0, 0.5], ["Tm", "3b", 0, 0, 0.5], ["Se", "6c", 0, 0, 0.2303], ["Se", "18h", 0.1628, 0.8372, 0.5626]], "relaxed_in": "r²SCAN+rVV10", "before_relaxation": {"source": "a calculated one from the Alexandria database", "space_group": "R-3m", "cell": {"a": 8.639, "c": 25.18}, "sites": [["Cs", "3a", 0, 0, 0], ["Cs", "9e", 0.5, 0, 0], ["Sm", "9d", 0.5, 0, 0.5], ["Tm", "3b", 0, 0, 0.5], ["Se", "6c", 0, 0, 0.2298], ["Se", "18h", 0.163, 0.837, 0.5621]]}}, "values": {"formation_energy_eV_per_atom": -2.034, "energy_above_hull_meV_per_atom": 3, "band_gap_eV": 2.06, "density_g_per_cm3": 5.67, "volume_Å3_per_atom": 32.64, "magnetic_order_without_4f_moments": "none", "dimensions_of_bonding": 3, "is_polar": false, "nearest_neighbours_Å": {"Tm–Se": 2.87, "Sm–Se": 2.93, "Cs–Se": 3.56}, "neighbours": {"Cs1": "6 Se at 3.61 Å", "Cs2": "6 Se at 3.56 Å", "Sm": "6 Se (2 at 2.93 and 4 at 2.94 Å) [SmSe₆ octahedron, angles 84 to 96°]", "Tm": "6 Se at 2.87 Å [TmSe₆ octahedron, angles 87 to 93°]", "Se1": "3 Sm at 2.93 Å and 3 Cs at 3.56 Å", "Se2": "1 Tm at 2.87 Å, 2 Sm at 2.94 Å and 3 Cs (2 at 3.56 and 1 at 3.61 Å)"}, "lowest_mixture_of_other_formulas": [{"formula": "CsSmSe2", "space_group": "R-3m", "share_of_atoms": 0.75, "formation_energy_eV_per_atom": -2.04, "structure_is_by_analogy": true}, {"formula": "CsTmSe2", "space_group": "R-3m", "share_of_atoms": 0.25, "formation_energy_eV_per_atom": -2.029, "structure_is_by_analogy": true}], "energy_above_that_mixture_meV_per_atom": 3}, "notes_on_the_results": {"notes": ["Through its 6 Se, Sm shares edges with 4 Sm and 2 Tm. Through its 6 Se, Tm shares edges with 6 Sm. That count leaves out Cs.", "No moments survive from a start with parallel spins.", "Whether the band gap is direct is left open, since the calculated cell is nearly 4 copies of a smaller one, whose bands it folds together."], "on_the_method": {"known_error": "On compounds with a large volume per atom in our tests, it missed measured formation enthalpies by 0.06 eV per atom and volumes by 1.7% on average. Its competing phases and elements may have used any of our builds. Put on one zero, their energies agreed within 0.13 meV per atom in nine of ten, but about one magnetic run in fifty ended in another state."}}, "run_times": {"relaxation_and_ground_state": ["The learned potential PET-OMat, first guess at the structure, which DFT may not use (16 atoms): 13 s on 4 vCPUs (AMD EPYC).", "Our DFT code, r²SCAN+rVV10 single point (16 atoms, 25 k-points, spin-polarised): 12 s on 4 vCPUs (AMD EPYC).", "Our DFT code, r²SCAN+rVV10 single point (16 atoms, 108 k-points): 5 s on 16 vCPUs (AMD EPYC).", "Our DFT code, r²SCAN+rVV10 relaxation (16 atoms, 25 k-points, 4 steps): 5 s on 16 vCPUs (AMD EPYC).", "Our DFT code, r²SCAN+rVV10 single point with band energies (16 atoms, 25 k-points, bands at 28 k-points): 8 s on 16 vCPUs (AMD EPYC).", "Our DFT code, r²SCAN+rVV10 single point with band energies (16 atoms, 25 k-points, bands at 3 k-points): 8 s on 4 vCPUs (AMD EPYC).", "Together these used 7.0 vCPU-minutes."]}}